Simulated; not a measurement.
{"formula": "Sr2YMnO5", "space_group": "Cmc2_1", "property": "Bader charges", "method": {"name": "r²SCAN+U (U = 1.7 eV on Mn), with Bader's analysis of the density", "program": "our DFT code", "known_error": "In our tests on over 100 crystals, our DFT code's and VASP's mean charges of an element differed by 0.01 e in the median, and by about 0.3 e at most, in perchlorates, where our DFT code's match a calculation with all the electrons."}, "notes": ["Sites are numbered by element in the order of the structure's list, and are given only where an element's atoms differ by 0.05 e or more.", "A Bader charge is not an oxidation state: in a salt it's usually smaller, and in an alloy it also counts how the atoms share the space.", "Our own script averages the atoms' charges, and gives any maximum of the density on a bond between two like atoms of a non-metal or metalloid to those atoms.", "The remaining notes are on the crystal's structure and ground state.", "In our tests on oxides, the gap in r²SCAN with a U missed measured ones by 0.5 eV on average, and was about as often too wide as too narrow.", "r²SCAN+U can choose the wrong magnetic order, or give one to a crystal that really has none."], "values": {"mean_charges_e": {"Sr": 1.57, "Y": 2.16, "Mn": 1.72, "O": -1.41}, "charges_of_unlike_sites_e": {"O1": -1.37, "O2": -1.49, "O3": -1.41, "O4": -1.39, "O5": -1.37}, "mean_basin_volumes_Å3": {"Sr": 16.6, "Y": 12.4, "Mn": 9.1, "O": 14.9}}, "structure": {"cell": {"a": 3.452, "b": 13.289, "c": 11.279}, "sites": [["Sr", "4a", 0, 0.0896, 0], ["Sr", "4a", 0, 0.149, 0.3767], ["Y", "4a", 0, 0.2107, 0.657], ["Mn", "4a", 0, 0.4782, 0.2365], ["O", "4a", 0, 0.0456, 0.6462], ["O", "4a", 0, 0.2726, 0.0252], ["O", "4a", 0, 0.3322, 0.2823], ["O", "4a", 0, 0.3789, 0.6951], ["O", "4a", 0, 0.4858, 0.9006]], "relaxed_in": "r²SCAN+U (U = 1.7 eV on Mn)", "starting_structure": "a calculated one from the Alexandria database"}, "ground_state": {"method": "r²SCAN+U", "program": "our DFT code", "energy_above_hull_meV_per_atom": 92, "magnetic_order": "antiferromagnetic"}, "run_times": {"this_property": ["Our DFT code, r²SCAN+U single point with Bader charges (36 atoms, 90 k-points, spin-polarised): 82 s on 16 vCPUs (AMD EPYC)."]}}